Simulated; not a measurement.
{"formula": "BaCaCu2As2", "space_group": "P-3m1", "property": "plasma frequency and Fermi velocity", "method": {"name": "r²SCAN", "program": "The DFT code and BoltzTraP2 26.3.1", "known_error": "In our tests on 28 metals, its plasma frequencies missed the measured ones by 13% in the median and were mostly too high, most of all in the magnets Fe and FeSn, at 1.7 and 2.6 times the measured."}, "notes": ["BoltzTraP2 interpolated the bands from 449 irreducible k-points. The sums over the Fermi surface are at 300 K, without spin–orbit coupling. The plasma frequency is Drude's, unscreened. All electrons are taken to have one mean free path λ, which isn't calculated. Correlations that make electrons heavier are left out."], "caution": "Some of these results are doubtful; see the notes after them.", "values": {"plasma_frequency_eV": 0.84, "rms_fermi_velocity_1e5_m_per_s": 2.85, "resistivity_times_mean_free_path_1e-16_ohm_m2": 235, "lowest_plasma_frequency_eV": 0.47, "highest_plasma_frequency_eV": 0.97, "resistivity_times_mean_free_path_along_best_axis_1e-16_ohm_m2": 187, "resistivity_times_mean_free_path_along_worst_axis_1e-16_ohm_m2": 484}, "structure": {"cell": {"a": 4.246, "c": 8.566}, "sites": [["Ba", "1a", 0, 0, 0], ["Ca", "1b", 0, 0, 0.5], ["Cu", "2d", "1/3", "2/3", 0.2794], ["As", "2d", "1/3", "2/3", 0.7269]], "relaxed_in": "r²SCAN", "starting_structure": "a calculated one from the Open Quantum Materials Database"}, "ground_state": {"method": "r²SCAN", "program": "dft", "energy_above_hull_meV_per_atom": 3, "magnetic_order": "none"}, "notes_on_the_results": {"notes": ["The plasma frequency is 0.97 eV in the ab plane and 0.47 along c, with a root mean square of 0.84. On their own k-mesh, these sums have 0.074 states per eV and atom at the Fermi level.", "The resistivity times λ is 187 × 10⁻¹⁶ Ω m² in the ab plane and 484 along c, with a harmonic mean of 235.", "In this method it has few carriers, whose number rests on a slight overlap of the bands, so these figures are only rough.", "The remaining notes are on the crystal's structure and ground state.", "The ground state's bands, in r²SCAN, touch or overlap only slightly, and that functional can close a real gap."]}, "run_times": {"this_property": ["r²SCAN single point with band energies, 2 runs (6 atoms, 405 k-points): 13 s (bands at 69 k-points) and 19 s (bands at 198 k-points) on 4 vCPUs (AMD EPYC).", "r²SCAN single point with band energies, 3 runs (6 atoms, 405 k-points): from 9 s (bands at 449 k-points) to 24 s (bands at 320 k-points) on 16 vCPUs (AMD EPYC), summing to 55 s.", "BoltzTraP2, band interpolation and Boltzmann transport, 3 runs (6 atoms, 5 bands): from 3 s (69 irreducible k-points) to 5 s (449 irreducible k-points) on 4 vCPUs (AMD EPYC), summing to 12 s.", "Together these used 18 vCPU-minutes."]}}